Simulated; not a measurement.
{"formula": "Ni2Pt5Zn", "space_group": "Pbam", "property": "plasma frequency and Fermi velocity", "method": {"name": "r²SCAN", "program": "The DFT code and BoltzTraP2 26.3.1", "known_error": "In our tests on 28 metals, its plasma frequencies missed the measured ones by 13% in the median and were mostly too high, most of all in the magnets Fe and FeSn, at 1.7 and 2.6 times the measured."}, "notes": ["BoltzTraP2 interpolated the bands from 2771 irreducible k-points. The sums over the Fermi surface are at 300 K, without spin–orbit coupling. The plasma frequency is Drude's, unscreened. All electrons are taken to have one mean free path λ, which isn't calculated. Correlations that make electrons heavier are left out.", "These are the figures of the magnetic order that is given, and can change much with that order.", "The remaining notes are on the crystal's structure and ground state.", "r²SCAN can give a metal moments that are too large, or that the real one lacks, and can choose the wrong order."], "values": {"plasma_frequency_eV": 3.81, "rms_fermi_velocity_1e5_m_per_s": 3.26, "resistivity_times_mean_free_path_1e-16_ohm_m2": 13.5, "lowest_plasma_frequency_eV": 3.4, "highest_plasma_frequency_eV": 4.28, "resistivity_times_mean_free_path_along_best_axis_1e-16_ohm_m2": 11.4, "resistivity_times_mean_free_path_along_worst_axis_1e-16_ohm_m2": 15.2, "spin_polarisation_of_current_percent": 32}, "structure": {"cell": {"a": 5.389, "b": 10.723, "c": 3.875}, "sites": [["Ni", "4g", 0.2311, 0.1291, 0], ["Pt", "2b", 0, 0, 0.5], ["Pt", "4g", 0.2325, 0.3803, 0], ["Pt", "4h", 0.0248, 0.7431, 0.5], ["Zn", "2d", 0, 0.5, 0.5]], "relaxed_in": "r²SCAN", "starting_structure": "a calculated one from the Alexandria database"}, "ground_state": {"method": "r²SCAN", "program": "dft", "energy_above_hull_meV_per_atom": 24, "magnetic_order": "ferromagnetic"}, "notes_on_the_results": {"notes": ["The plasma frequency is 4.28 eV along a, 3.68 along b and 3.40 along c, with a root mean square of 3.81.", "The resistivity times λ is 11.4 × 10⁻¹⁶ Ω m² along a, 14.5 along c and 15.2 along b, with a harmonic mean of 13.5.", "The mean plasma frequency is 3.10 eV for the majority spin and 2.21 eV for the minority spin, which add in squares. In these sums the two spins have 0.28 and 0.45 states per eV and atom, with root-mean-square velocities of 4.27 and 2.42 × 10⁵ m/s. With one relaxation time, the current's spin polarisation is 32%, in favour of the majority spin."]}, "run_times": {"this_property": ["r²SCAN single point with band energies, 26 runs (16 atoms, 480 k-points, spin-polarised): from 37 s (bands at 160 k-points) to 3.2 min (bands at 274 k-points) on 16 vCPUs, summing to 43 min.", "BoltzTraP2, band interpolation and Boltzmann transport, 5 runs (16 atoms): from 9 s (27 bands, 70 irreducible k-points) to 65 s (29 bands, 2,771 irreducible k-points) on 4 vCPUs (AMD EPYC), summing to 2.1 min.", "Together these used 12 vCPU-hours."]}}